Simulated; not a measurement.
{"formula": "Mo2O2(PO4)(P2O7)", "space_group": "C2/c", "property": "band gap", "method": {"name": "HSE06, without phonons or spin–orbit coupling", "program": "dft", "known_error": "We have no test on such magnets, and in our tests on 44 magnetic insulators of 3d metals HSE06 missed the measured gap by 0.7 eV on average."}, "notes": ["The least direct gap is taken within one spin.", "An atomic sphere holds only a third to three quarters of a 4d or 5d ion's spin.", "Coordinates of k are in the reciprocal axes of the conventional cell.", "The remaining notes are on the crystal's structure and ground state.", "r²SCAN+U can choose the wrong magnetic order, or give one to a crystal that really has none."], "caution": "Some of these results are doubtful; see the notes after them.", "values": {"band_gap_eV": 0.26, "gap_type": "indirect, but nearly direct", "valence_top_at": "zone-boundary point k = (0.5, 0.5, 0)", "conduction_bottom_at": "Γ", "least_direct_gap_eV": 0.27, "least_direct_gap_at": "zone-boundary point k = (0.5, 0.5, 0)", "sizes_of_the_largest_moments_within_atomic_spheres_μB": {"Mo": 0.23}}, "structure": {"cell": {"a": 10.637, "b": 14.783, "c": 8.86, "beta": 125.79}, "sites": [["Mo", "8f", 0.2461, 0.0917, 0.1707], ["P", "4e", 0, 0.0078, 0.25], ["P", "8f", 0.0522, 0.2867, 0.9359], ["O", "4e", 0, 0.7668, 0.25], ["O", "8f", 0.066, 0.0511, 0.9223], ["O", "8f", 0.0936, 0.3361, 0.6104], ["O", "8f", 0.1136, 0.2192, 0.0877], ["O", "8f", 0.1285, 0.0671, 0.2735], ["O", "8f", 0.1564, 0.4953, 0.2697], ["O", "8f", 0.1716, 0.3562, 0.9651]], "relaxed_in": "r²SCAN+U (U = 2.7 eV on Mo)", "starting_structure": "a calculated one from the Materials Project"}, "ground_state": {"method": "r²SCAN+U", "program": "dft", "energy_above_hull_meV_per_atom": 21, "band_gap_eV": 0.17, "magnetic_order": "ferromagnetic", "kind_of_order_is_decided_in_this_method": false}, "notes_on_the_results": {"notes": ["Both edges belong to the majority spin.", "HSE06 can hold up moments and open a false gap in a compound of a 4d or 5d metal that is really a metal, as many ruthenates and molybdates are.", "The remaining notes are on the crystal's structure and ground state.", "The crystal lies 21 meV per atom above another structure of this formula, one from the Materials Project in space group P2_1/c.", "The magnetic order is undecided, since the lowest states are too close to rank with confidence."]}, "run_times": {"this_property": ["HSE06 single point with band energies, 3 runs (36 atoms, 16 k-points, spin-polarised): from 95 s (bands at 6 k-points) to 2.0 min (bands at 7 k-points) on 32 vCPUs (Intel Xeon), summing to 5.5 min.", "PBEsol+U single point, 2 runs (36 atoms, 4 k-points, spin-polarised): 14 to 25 s each on 4 vCPUs (Intel Xeon).", "PBEsol+U search for the lowest filling of the orbitals (36 atoms, 4 k-points, spin-polarised, light settings): 4.5 min on 4 vCPUs (Intel Xeon).", "Together these used 3.3 vCPU-hours."]}}